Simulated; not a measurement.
{"formula": "Rb2NaTmCl6", "space_group": "Fm-3m", "property": "band gap under pressure", "method": {"name": "r²SCAN+rVV10, from cells of slightly less and more volume with the shape and atoms relaxed, at 0 K", "program": "our DFT code", "known_error": "In our tests of r²SCAN on nine mostly stiff crystals without moments, the gap's dE/d ln V was on average 1.0 eV from the measured one and its dE/dP 7 meV per GPa, though a soft crystal's error per GPa can be many times that; none of those tests used our PAW files with 4f in the core."}, "notes": ["The remaining notes are on the crystal's structure and ground state.", "A real form can lie above another if it is made at high pressure or temperature. DFT can also misrank two forms, as r²SCAN puts rutile above anatase, and hcp Co above bcc.", "Tm is calculated as trivalent, with its 4f electrons held in the core, so their moment and levels are left out. Its PAW file is pslibrary's, regenerated with an added f projector that was set by agreement with VASP.", "Tm's empty 4f level may really lie below the conduction band, and narrow the gap.", "The gap in r²SCAN+rVV10 is usually too narrow, unless a real 4f level lies inside it."], "caution": "Some of these results are doubtful; see the notes after them.", "values": {"gap_slope_with_pressure_meV_per_GPa": null, "gap_slope_with_log_volume_eV": null, "least_direct_gap_slope_with_log_volume_eV": null, "hydrostatic_bulk_modulus_GPa": 25.5}, "structure": {"cell": {"a": 10.459}, "sites": [["Rb", "8c", 0.25, 0.25, 0.25], ["Na", "4a", 0, 0, 0], ["Tm", "4b", 0.5, 0.5, 0.5], ["Cl", "24e", 0.2546, 0, 0]], "relaxed_in": "r²SCAN+rVV10", "starting_structure": "a measured one from the Crystallography Open Database"}, "ground_state": {"method": "r²SCAN+rVV10", "program": "our DFT code", "energy_above_hull_meV_per_atom": 11, "band_gap_eV": 5.86, "magnetic_order_without_4f_moments": "none"}, "notes_on_the_results": {"notes": ["With 2% less and more volume (steps of 0.02 in ln V), and the shape and atoms relaxed, the pressure changes by +0.54 and −0.48 GPa, which is a bulk modulus of 25.5 GPa.", "The r²SCAN+rVV10 gap changes by +46 meV when squeezed and by −59 meV when stretched. Those make no single slope. The squeezed side alone gives a dE/d ln V of −2.28 eV and the stretched side −2.95, and neither counts as a result.", "The least direct gap changes by +46 meV when squeezed and by −59 meV when stretched. Those make no single slope. The squeezed side alone gives a dE/d ln V of −2.28 eV and the stretched side −2.95, and neither counts as a result.", "The remaining notes are on the crystal's structure and ground state.", "The crystal's relaxation began in space group I4/mmm with 10 atoms in the primitive cell, and ended within 0.03 Å of the higher symmetry of space group Fm-3m.", "The crystal lies 11 meV per atom above another structure of this formula, one from Alexandria in space group P2_1/c."]}, "run_times": {"this_property": ["Our DFT code, r²SCAN+rVV10 relaxation in a fixed cell, 2 runs (10 atoms, 5×5×5 k-mesh): 9 s (1 step) and 15 s (3 steps) on 4 vCPUs (AMD EPYC).", "Our DFT code, r²SCAN+rVV10 relaxation in a fixed cell (10 atoms, 5×5×5 k-mesh, 3 steps): 12 s on 16 vCPUs (AMD EPYC).", "Our DFT code, r²SCAN+rVV10 single point with band energies, 3 runs (10 atoms, 3×3×3 k-mesh, bands at 8 k-points): 7 to 8 s each on 4 vCPUs (AMD EPYC), summing to 22 s.", "Together these used 6.3 vCPU-minutes."]}}